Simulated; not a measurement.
{"formula": "Y4Fe3IrSi4", "space_group": "P-4m2", "property": "Mössbauer parameters", "of": {"nucleus": "193Ir"}, "method": {"name": "r²SCAN", "program": "dft", "known_error": "These runs use the DFT code's usual PAW data, as the ground state did."}, "notes": ["The hyperfine field rests on the calculated magnetic order, leaves out its orbital and dipolar parts, which can be as large, and isn't given as a value. It has hardly been tested at this nucleus, and may be several times off.", "Spin–orbit coupling is left out, which can move the gradients at and beside Ir. In our tests it moved some heavy elements' by next to nothing, and Bi's in Bi₂Se₃ by over half.", "The gradients are those of the magnetic state, whose order, uneven filling of the orbitals or slight distortion can give a site a gradient or an asymmetry that the structure's symmetry forbids.", "The remaining notes are on the crystal's structure and ground state.", "r²SCAN puts the magnetic metals Cr, Fe and Co too low in energy beside many of their compounds, so one that has been made can seem unstable, most of all where that element is among its competing phases.", "r²SCAN can give a metal moments that are too large, or that the real one lacks, and can choose the wrong order."], "caution": "The crystal's structure or ground state is in some doubt; see the notes after the results.", "structure": {"cell": {"a": 4.041, "c": 13.435}, "sites": [["Y", "2g", 0, 0.5, 0.164], ["Y", "2g", 0, 0.5, 0.6613], ["Fe", "1a", 0, 0, 0], ["Fe", "1b", 0.5, 0.5, 0], ["Fe", "1c", 0.5, 0.5, 0.5], ["Ir", "1d", 0, 0, 0.5], ["Si", "2g", 0, 0.5, 0.4056], ["Si", "2g", 0, 0.5, 0.9007]], "relaxed_in": "r²SCAN", "starting_structure": "a calculated one, made by putting other elements into a structure from the Materials Project or the Crystallography Open Database and relaxing it with the learned potential PET-OMat"}, "values": {"sites": {"Ir": {"isomer_shift_mm_per_s": 0.73, "quadrupole_splitting_mm_per_s": 1.66, "Vzz_1e21_V_per_m2": 10.5, "asymmetry": 0.35, "Vzz_axis": "along c", "contact_hyperfine_field_T": null}}}, "ground_state": {"method": "r²SCAN", "program": "dft", "energy_above_hull_meV_per_atom": 69, "magnetic_order": "ferrimagnetic"}, "notes_on_the_results": {"notes": ["The parameters are for atoms at rest. Velocities are for the γ ray of 73 keV. The splitting has the sign of eQVzz, for the ground level's tabulated quadrupole moment Q of +751 mb (Stone, IAEA, INDC(NDS)-0833, 2021).", "At Ir the calculation gives a contact hyperfine field of size 0.7 T.", "The isomer shift is against Ir metal, from the density at the nucleus by a straight line that is fitted to the measured shifts of 7 sites. So few sites make the known error itself unsure, and five of them are complex ions, which we calculated in salts of our own choice.", "The remaining notes are on the crystal's structure and ground state.", "In its magnetic order, a distortion strains the crystal by up to 0.5%, which is averaged out in the structure that is given."]}, "run_times": {"this_property": ["r²SCAN single point with electric field gradients (24 atoms, 480 k-points, spin-polarised): 14 min on 16 vCPUs (Intel Xeon).", "r²SCAN single point with electric field gradients on a coarser k-mesh as a check (24 atoms, 200 k-points, spin-polarised): 8.4 min on 16 vCPUs (Intel Xeon).", "Together these used 5.9 vCPU-hours."]}}